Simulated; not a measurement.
{"formula": "PrAu2In", "space_group": "Fm-3m", "property": "surface energy and work function", "of": {"face": "(1 0 0)", "terminations": ["2 Au, with PrIn at 1.78 Å beneath it as cut", "PrIn, with 2 Au at 1.78 Å beneath it as cut"]}, "method": {"name": "r²SCAN on a slab", "program": "our DFT code", "known_error": "In our r²SCAN tests, work functions were 0.2 eV too low on average and up to 0.7 (37 faces of 16 crystals), and five elements' mean surface energies within 21% of measurement; compounds' are untested."}, "notes": ["The surface stress is rough: in our test on one face of a metal, it went from 0.8 to 1.9 N/m with the mesh and the thickness.", "The cut breaks 15.7 Au–In (3.09 Å), 15.7 Pr–Au (3.09 Å), 7.9 Au–Au (3.56 Å) and 7.9 Pr–In (3.56 Å) bonds per nm², for the two new faces together.", "The slab's two sides differ, so its energy and stress are their means, and any pair of numbers is in the order of the terminations.", "The slab is bare and stoichiometric. A learned potential (PET-OMat) chose its cut and starting positions, from which r²SCAN relaxed it, with its middle held. A reconstruction may have been missed, and no other thickness was tried.", "The values leave out spin–orbit coupling.", "The remaining notes are on the crystal's structure and ground state.", "Pr is calculated as trivalent, with its 4f electrons held in the core, so their moment and levels are left out. Its PAW file is pslibrary's, regenerated with an added f projector that was set by agreement with VASP.", "The ground state's values with spin–orbit coupling are our DFT code's without it, plus the changes that VASP finds in r²SCAN, since our DFT code can't add it with our PAW files that hold 4f electrons in the core."], "values": {"mean_surface_energy_J_per_m2": 1.08, "work_function_eV": [4.58, 3.24], "mean_tensile_surface_stress_averaged_over_directions_N_per_m": 1.1, "outer_atoms_move_out_from_slab_middle_A": [{"Au": -0.12}, {"Pr": -0.02, "In": -0.06}]}, "structure": {"cell": {"a": 7.129}, "sites": [["Pr", "4a", 0, 0, 0], ["Au", "8c", 0.25, 0.25, 0.25], ["In", "4b", 0.5, 0.5, 0.5]], "relaxed_in": "r²SCAN", "starting_structure": "a measured one from the Crystallography Open Database", "slab": {"atoms": 16, "thickness_A": 14.3, "surface_cell": {"a": 5.04, "b": 5.04, "gamma": 90.0}}}, "ground_state": {"method": "r²SCAN", "program": "our DFT code", "energy_above_hull_meV_per_atom": 0, "magnetic_order_without_4f_moments": "none"}, "notes_on_the_results": {"notes": ["Another cut of this face gives 1.09 J/m²."]}, "run_times": {"this_property": ["The learned potential PET-OMat, first guess at the structure, which DFT may not use (4 atoms): 8 s on 4 vCPUs (AMD EPYC).", "The learned potential PET-OMat, screening and relaxations of candidate slabs, 3 runs (at most 112 atoms): from 30 s (1 face) to 2.5 min (8 faces) on 16 vCPUs (AMD EPYC), summing to 3.7 min.", "Our DFT code, r²SCAN relaxation in a fixed cell, 5 runs (cell with vacuum): from 14 s (16 atoms, 64 k-points, 5 steps) to 57 s (32 atoms, 40 k-points, 5 steps) on 16 vCPUs (AMD EPYC), summing to 2.6 min.", "Our DFT code, r²SCAN single point, 5 runs: from 14 s (16 atoms, 121 k-points, cell with vacuum) to 49 s (32 atoms, 77 k-points, cell with vacuum) on 16 vCPUs (AMD EPYC), summing to 2.5 min.", "Our DFT code, r²SCAN single point, 4 runs: from 32 s (4 atoms, 1,936 k-points) to 79 s (4 atoms, 2,288 k-points) on 4 vCPUs (AMD EPYC), summing to 3.7 min.", "Together these used 2.6 vCPU-hours.", "These runs were for 5 cuts of its faces together."]}}